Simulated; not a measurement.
{"formula": "In3BrCl5", "space_group": "Cmmm", "property": "orbital make-up of the electronic states", "method": {"name": "r²SCAN+rVV10, with Löwdin's projections of the states", "program": "our DFT code", "known_error": "In our tests on 61 crystals, our DFT code and VASP agreed within 0.05 eV on a centre and 1 point on a share nine times in ten, but another choice of orbitals often changes a share by 10 to 60% of itself, and typically moves a centre by 0.1 eV, or by 0.3 for an early metal's d and 0.7 for a metal's p."}, "notes": ["Our DFT code projects the states on free atoms' orbitals, made orthogonal by Löwdin's method, and our own script averages over energy, so counts and shares are approximate.", "A shell's centre is the mean energy of the middle 80% of its filled states, over all its element's atoms, and its marks are the means around their 10% and 90% points. Its count includes its share of the bonds, so a formally empty shell has one too.", "Energies are from the valence-band top, and states are counted down to −17 eV. A shell may have gaps between its marks, so its centre is a mean and needn't be a level. Weight in a distant band can pull a mark far out, and the centre too.", "The shares of the highest filled and the lowest empty state are means over any states that are degenerate with them. Those within 0.3 eV can differ, since a flatter band nearby can outweigh that state.", "The rest of the states lies in shells that aren't named, such as most elements' outer s, or in no orbital, as between the atoms.", "These states are calculated without spin–orbit coupling, which would split Br 4p and In 5p.", "The remaining notes are on the crystal's structure and ground state.", "The gap of a halide in r²SCAN+rVV10 is typically 25 to 35% too narrow, by our tests."], "structure": {"cell": {"a": 9.515, "b": 29.972, "c": 3.901}, "sites": [["In", "2a", 0, 0, 0], ["In", "2c", 0.5, 0, 0.5], ["In", "4i", 0, 0.3355, 0], ["In", "4j", 0, 0.1757, 0.5], ["Br", "4i", 0, 0.1116, 0], ["Cl", "4h", 0.2426, 0, 0.5], ["Cl", "4i", 0, 0.2331, 0], ["Cl", "4i", 0, 0.4426, 0], ["Cl", "8q", 0.2422, 0.3214, 0.5]], "relaxed_in": "r²SCAN+rVV10", "starting_structure": "a calculated one from the Alexandria database"}, "values": {"filled_shells": {"In 5s": {"electrons_per_atom": 1.4, "centre_eV": -3.45, "lower_mark_eV": -9.0, "upper_mark_eV": -0.3}, "In 5p": {"electrons_per_atom": 1.1, "centre_eV": null, "lower_mark_eV": null, "upper_mark_eV": -2.5}, "Br 4p": {"electrons_per_atom": 5.3, "centre_eV": -2.56, "lower_mark_eV": -4.6, "upper_mark_eV": -1.6}, "Cl 3p": {"electrons_per_atom": 5.4, "centre_eV": -2.9, "lower_mark_eV": -5.0, "upper_mark_eV": -1.7}}, "shares_within_0.3_eV_of_the_valence_band_top_percent": {"In 5s": 54, "Cl 3p": 37, "Br 4p": 4, "In 5p": 3, "the rest": 3}, "shares_within_0.3_eV_of_the_conduction_band_bottom_percent": {"In 5p": 38, "In 5s": 34, "Cl 3p": 12, "Br 4p": 6, "the rest": 10}, "shares_of_the_highest_filled_state_percent": {"In 5s": 56, "Cl 3p": 38, "Br 4p": 4, "the rest": 1}, "shares_of_the_lowest_empty_state_percent": {"In 5p": 40, "In 5s": 33, "Cl 3p": 11, "Br 4p": 6, "the rest": 10}}, "ground_state": {"method": "r²SCAN+rVV10", "program": "our DFT code", "energy_above_hull_meV_per_atom": 77, "magnetic_order": "none"}, "notes_on_the_results": {"notes": ["Part of In 5p lies far down, among the s bands, which pull its lower mark down to −15.5 eV, and can pull its centre too, which comes out at −7.07 eV, so neither is given as a value."]}, "run_times": {"this_property": ["Our DFT code, r²SCAN+rVV10 single point with density of states (18 atoms, 63 k-points, 504-point k-mesh for the density of states): 70 s on 16 vCPUs (Intel Xeon)."]}}